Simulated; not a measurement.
{"material": "amorphous SiO₂/largely crystalline HfO₂ with an oxide layer of 75% La and 25% Hg", "family": "dipole layers between amorphous silica and largely crystalline hafnia", "design": {"dopant": "La", "codopant": "Hg", "share": 25}, "added_cations_1e14_per_cm2": {"Hg": 1.81, "La": 5.44}, "method": "Learned potentials made this structure. NEP89 quenched the two films, and PET-MAD relaxed them, and then, with every mass set to 25 u, melted the middle of the stack at 5000 K, held it at 3200 K for 4.5 ps, cooled it to 1400 K in 9 ps and then to 100 K, and relaxed it. r²SCAN at 500 eV (PAW, Γ point, dipole correction) then relaxed it for up to 12 steps, towards 0.12 eV/Å. Atoms tagged 0 stayed where the potentials put them, and those tagged 2 moved as one body. The undoped stacks' and crystalline oxides' values were calculated beforehand in the DFT code, with the same PAW files. A threshold shift is the vacuum step of a blank, which is the same stack with a layer of HfO₂, less this stack's.", "check_against_measurements": "This method missed its check: for six elements, differences between mean shifts were 0.32 V off, where 0.25 was allowed and predicting no change gives 0.44. That supports a large change's direction, and not its size. The other quantities are unchecked. No measured shift was compared for Hg.", "limits": "There is no silicon channel, gate metal or fixed charge, and the layer was put at the interface by hand. The potentials have no explicit long-range electrostatics. PET-MAD's energies favour large dipoles more than r²SCAN's do, so it probably exaggerates differences between layers. The slab's free faces can set its gap. The melt's height is fixed by an assumed volume for each oxide, which the added thickness mostly repeats.", "note": "This is one small glass. Its step scatters from glass to glass by 0.6 to 1.2 V, depending on the layer, so only the mean of many is a prediction. A state's shares are as the DFT code divides it among the atoms, and another division would give other shares.", "zero_of_the_shifts": "The blank only adds HfO₂ to HfO₂, which should shift nothing, yet its vacuum step lies 0.26 ± 0.05 V from that of the stack with no layer, for an unknown cause. So the zero of these shifts is unsure by about that much, and those from the blank were mostly more negative than the measured ones.", "threshold_shift_of_all_cells_V": {"mean": -0.756, "standard_error": 0.068, "cells": 102, "mean_from_the_stack_with_no_layer": -0.483}, "r2SCAN": {"vacuum_step_hafnia_less_silica_eV": 0.071, "slab_gap_eV": 2.727, "highest_filled_state_shares": {"Si": 0.0, "O": 0.95, "Hf": 0.04, "La": 0.0, "Hg": 0.0}, "lowest_empty_state_shares": {"Si": 0.04, "O": 0.54, "Hf": 0.03, "La": 0.01, "Hg": 0.39}, "threshold_shift_V": -1.85, "largest_force_left_eV_per_angstrom": 0.413, "dopants": {"Hg": {"effective_coordination_number": 2.46, "oxygen_bond_angstrom": 2.051, "share_of_its_oxygens_on_Si": 0.75, "share_of_its_oxygens_on_Hf": 0.5}, "La": {"effective_coordination_number": 5.56, "oxygen_bond_angstrom": 2.408, "share_of_its_oxygens_on_Si": 0.31, "share_of_its_oxygens_on_Hf": 0.72}}, "Si_O_Si_bridges": 42, "oxygens_on_one_Si": 12, "O_O_bonds": 0}, "structure_from_the_learned_potentials": {"cell_angstrom": [10.5, 10.5, 29.0], "elements": "Si O O Si O O O O O O O O O O Si O O O O Si O Si O Si O O O Si O O Si O Si Si O O O O O Si O O Si Si Si Si Si O O O O O O Si Si O O O Si Si Si Si O O O O O O Si Si O O O O O Hf O O Hf Hf O O O Hf Hf O Hf O Hf O O Hf O O O O O O O O O O Hf Hf O Hf O Hf Hf Hf O O Hf O O O O O O O O Hf O O O O O O Hf O O Hf O Hf Hf O Hf O Hf Hf Hf O O O La O O O Hg O La O La O Hg La O O O La O O La", "tags": "0110000011001011011111110101001001100110111010111110011011000011000001101222211212122212221112222212212111211111211122111211212112221111222121221111111111111111111", "positions_angstrom": [[5.218, 5.362, 7.989], [9.374, 8.202, 12.016], [8.336, 3.867, 9.274], [4.324, 3.213, 6.1], [1.137, 1.319, 5.916], [6.629, 0.207, 6.118], [0.399, 10.289, 8.07], [4.559, 6.758, 7.43], [0.475, 4.454, 9.528], [4.582, 2.867, 10.373], [2.836, 3.386, 5.458], [2.194, 7.564, 6.646], [0.646, 7.991, 10.064], [7.838, 1.337, 8.235], [0.98, 2.946, 9.19], [9.234, 6.234, 10.139], [4.456, 1.588, 6.229], [9.174, 9.55, 9.813], [4.106, 4.811, 12.06], [8.922, 4.577, 15.787], [5.272, 5.325, 9.62], [4.353, 9.91, 9.445], [3.524, 0.483, 10.343], [7.584, 2.875, 12.023], [0.028, 6.51, 5.497], [10.206, 0.317, 12.017], [10.154, 7.907, 7.651], [10.18, 7.117, 11.143], [5.563, 3.87, 5.224], [4.366, 4.037, 7.522], [3.364, 1.975, 10.969], [4.326, 9.26, 6.277], [7.028, 4.199, 5.926], [9.482, 5.0, 9.13], [0.39, 6.163, 12.27], [3.38, 8.829, 8.642], [7.637, 2.713, 6.134], [5.315, 9.077, 10.44], [5.281, 10.237, 12.875], [1.472, 2.885, 6.194], [6.573, 4.09, 11.634], [6.817, 1.889, 13.1], [6.816, 0.247, 13.182], [0.607, 7.782, 6.327], [0.657, 6.015, 13.948], [0.201, 0.11, 6.448], [9.162, 9.753, 11.47], [8.999, 3.407, 12.478], [3.437, 8.468, 12.115], [3.531, 2.465, 15.403], [5.936, 7.671, 12.734], [1.792, 2.91, 7.786], [9.182, 0.542, 6.137], [5.148, 4.301, 10.915], [8.523, 2.248, 9.362], [9.522, 5.233, 7.547], [7.214, 10.368, 14.699], [1.902, 2.496, 10.425], [10.381, 8.952, 8.883], [7.81, 1.194, 6.634], [5.103, 0.162, 6.67], [3.623, 8.076, 7.216], [10.137, 2.04, 9.248], [7.795, 1.871, 10.733], [5.194, 0.178, 8.278], [0.514, 9.245, 5.613], [6.644, 5.122, 7.221], [0.252, 3.848, 5.721], [9.777, 5.136, 5.96], [5.068, 8.801, 12.042], [1.648, 4.675, 13.907], [8.309, 4.967, 5.238], [3.484, 0.335, 17.898], [5.513, 8.425, 21.952], [5.514, 5.706, 21.767], [2.016, 6.961, 23.349], [2.015, 5.707, 21.767], [4.472, 5.23, 14.921], [9.127, 5.531, 19.415], [5.511, 1.705, 23.34], [7.372, 6.914, 19.263], [3.761, 0.412, 23.705], [3.872, 9.661, 20.129], [7.262, 9.543, 22.237], [0.263, 4.298, 22.255], [2.01, 3.18, 21.958], [3.826, 8.79, 17.74], [7.26, 2.853, 23.775], [9.01, 1.706, 23.343], [9.013, 3.184, 21.962], [8.688, 9.873, 17.948], [7.259, 8.465, 17.973], [5.748, 9.867, 17.881], [7.262, 8.107, 23.771], [2.006, 0.457, 21.754], [9.017, 5.712, 21.773], [9.01, 0.458, 21.754], [2.015, 8.428, 21.951], [1.157, 7.424, 14.502], [0.261, 2.852, 23.776], [5.511, 0.455, 21.753], [4.388, 7.095, 18.929], [3.763, 4.295, 22.247], [2.119, 0.27, 19.523], [0.232, 4.64, 20.12], [5.691, 5.786, 19.679], [3.764, 8.109, 23.77], [3.556, 3.159, 18.679], [2.1, 1.07, 16.358], [7.246, 3.061, 18.27], [7.19, 9.677, 20.086], [2.841, 4.823, 17.707], [5.514, 6.959, 23.35], [9.619, 3.199, 15.383], [2.864, 7.319, 16.7], [3.636, 1.734, 20.127], [7.26, 0.411, 23.71], [3.766, 5.664, 23.722], [9.061, 2.041, 18.355], [10.311, 6.938, 18.729], [2.032, 8.758, 18.689], [3.764, 9.544, 22.233], [7.338, 4.433, 20.027], [5.623, 7.556, 16.642], [7.264, 5.664, 23.727], [9.918, 5.731, 15.002], [9.014, 8.43, 21.959], [0.209, 10.254, 20.088], [8.813, 0.488, 19.614], [5.513, 3.18, 21.956], [0.271, 5.665, 23.73], [2.01, 1.705, 23.342], [0.666, 10.396, 17.015], [5.351, 0.597, 19.623], [3.466, 3.88, 13.913], [5.265, 2.193, 18.153], [0.265, 9.546, 22.235], [0.258, 0.411, 23.711], [9.016, 6.962, 23.356], [4.295, 5.901, 16.766], [7.263, 4.298, 22.252], [8.372, 7.869, 16.414], [3.761, 2.853, 23.771], [0.268, 8.108, 23.769], [7.042, 7.083, 14.676], [7.182, 2.23, 16.46], [7.072, 1.713, 19.802], [3.166, 2.227, 12.56], [2.901, 8.842, 14.101], [7.477, 4.988, 15.225], [0.421, 2.316, 12.911], [8.763, 4.69, 17.505], [9.195, 1.071, 16.112], [7.679, 10.048, 12.029], [2.853, 6.563, 10.981], [0.3, 8.145, 16.827], [3.349, 9.913, 15.789], [0.883, 1.258, 14.797], [3.891, 4.563, 20.14], [1.996, 6.32, 19.468], [5.608, 4.728, 17.967], [1.864, 2.119, 18.164], [5.401, 1.004, 15.975]]}, "structure_after_r2SCAN": {"cell_angstrom": [10.5, 10.5, 29.0], "elements": "Si O O Si O O O O O O O O O O Si O O O O Si O Si O Si O O O Si O O Si O Si Si O O O O O Si O O Si Si Si Si Si O O O O O O Si Si O O O Si Si Si Si O O O O O O Si Si O O O O O Hf O O Hf Hf O O O Hf Hf O Hf O Hf O O Hf O O O O O O O O O O Hf Hf O Hf O Hf Hf Hf O O Hf O O O O O O O O Hf O O O O O O Hf O O Hf O Hf Hf O Hf O Hf Hf Hf O O O La O O O Hg O La O La O Hg La O O O La O O La", "tags": "0110000011001011011111110101001001100110111010111110011011000011000001101222211212122212221112222212212111211111211122111211212112221111222121221111111111111111111", "positions_angstrom": [[5.218, 5.362, 7.989], [9.441, 8.159, 11.99], [8.322, 3.864, 9.252], [4.324, 3.213, 6.1], [1.137, 1.319, 5.916], [6.629, 0.207, 6.118], [0.399, 10.289, 8.07], [4.559, 6.758, 7.43], [0.462, 4.445, 9.519], [4.601, 2.762, 10.214], [2.836, 3.386, 5.458], [2.194, 7.564, 6.646], [0.677, 8.016, 10.02], [7.838, 1.337, 8.235], [0.976, 2.947, 9.187], [9.229, 6.272, 10.072], [4.456, 1.588, 6.229], [9.178, 9.545, 9.791], [3.925, 4.63, 11.843], [8.963, 4.436, 15.486], [5.277, 5.297, 9.61], [4.349, 9.899, 9.421], [3.451, 0.426, 10.299], [7.594, 2.907, 11.979], [0.028, 6.51, 5.497], [10.113, 0.302, 12.086], [10.154, 7.907, 7.651], [10.245, 7.103, 11.053], [5.563, 3.87, 5.224], [4.366, 4.037, 7.522], [3.384, 1.921, 10.893], [4.326, 9.26, 6.277], [7.028, 4.199, 5.926], [9.472, 4.996, 9.123], [0.467, 6.078, 12.081], [3.38, 8.829, 8.642], [7.637, 2.713, 6.134], [5.363, 9.148, 10.419], [5.378, 10.337, 12.865], [1.472, 2.885, 6.194], [6.448, 4.018, 11.653], [7.012, 1.855, 13.106], [6.971, 0.215, 13.071], [0.607, 7.782, 6.327], [0.673, 5.889, 13.716], [0.201, 0.11, 6.448], [9.172, 9.702, 11.436], [8.985, 3.59, 12.248], [3.482, 8.586, 12.069], [3.843, 2.48, 15.46], [5.889, 7.708, 12.664], [1.792, 2.91, 7.786], [9.182, 0.542, 6.137], [5.111, 4.182, 10.797], [8.518, 2.25, 9.357], [9.522, 5.233, 7.547], [7.495, 10.208, 14.5], [1.922, 2.506, 10.413], [10.381, 8.952, 8.883], [7.81, 1.194, 6.634], [5.103, 0.162, 6.67], [3.623, 8.076, 7.216], [10.138, 2.032, 9.283], [7.754, 1.875, 10.707], [5.194, 0.178, 8.278], [0.514, 9.245, 5.613], [6.644, 5.122, 7.221], [0.252, 3.848, 5.721], [9.777, 5.136, 5.96], [5.122, 8.943, 12.024], [1.678, 4.585, 13.769], [8.309, 4.967, 5.238], [3.782, 0.239, 17.622], [5.815, 8.245, 21.621], [5.816, 5.526, 21.437], [2.318, 6.781, 23.019], [2.317, 5.527, 21.437], [4.521, 5.144, 14.542], [9.406, 5.359, 19.153], [5.813, 1.525, 23.01], [7.634, 6.737, 18.953], [4.063, 0.232, 23.375], [4.178, 9.521, 19.795], [7.564, 9.363, 21.907], [0.565, 4.118, 21.924], [2.312, 3.0, 21.628], [4.105, 8.687, 17.479], [7.562, 2.673, 23.444], [9.312, 1.525, 23.013], [9.315, 3.004, 21.632], [9.016, 9.695, 17.622], [7.515, 8.319, 17.72], [6.032, 9.737, 17.591], [7.564, 7.927, 23.441], [2.308, 0.277, 21.424], [9.319, 5.532, 21.443], [9.312, 0.278, 21.424], [2.317, 8.247, 21.62], [1.164, 7.304, 14.28], [0.563, 2.672, 23.446], [5.813, 0.274, 21.423], [4.672, 6.959, 18.587], [4.065, 4.115, 21.917], [2.43, 0.184, 19.267], [0.516, 4.45, 19.785], [5.959, 5.625, 19.355], [4.066, 7.929, 23.44], [3.875, 3.05, 18.321], [2.399, 1.003, 16.133], [7.562, 2.896, 18.011], [7.514, 9.485, 19.738], [3.115, 4.746, 17.373], [5.816, 6.779, 23.02], [9.666, 3.109, 14.923], [3.203, 7.27, 16.313], [3.958, 1.642, 19.814], [7.562, 0.231, 23.38], [4.068, 5.484, 23.392], [9.38, 1.872, 18.036], [10.562, 6.807, 18.546], [2.304, 8.657, 18.368], [4.066, 9.364, 21.903], [7.609, 4.269, 19.708], [5.965, 7.41, 16.343], [7.566, 5.484, 23.397], [9.895, 5.638, 14.687], [9.316, 8.25, 21.629], [0.52, 10.122, 19.742], [9.126, 0.314, 19.298], [5.815, 3.0, 21.625], [0.573, 5.485, 23.4], [2.312, 1.525, 23.012], [0.938, 10.259, 16.528], [5.65, 0.476, 19.341], [3.451, 3.669, 13.91], [5.606, 2.055, 17.898], [0.567, 9.366, 21.905], [0.56, 0.231, 23.38], [9.318, 6.782, 23.025], [4.6, 5.81, 16.428], [7.565, 4.118, 21.922], [8.65, 7.702, 16.172], [4.063, 2.673, 23.441], [0.57, 7.928, 23.439], [7.43, 7.05, 14.388], [7.499, 2.118, 16.187], [7.409, 1.537, 19.529], [3.323, 2.145, 12.486], [2.694, 8.719, 14.235], [7.499, 4.886, 14.995], [0.38, 2.416, 12.745], [8.972, 4.518, 17.187], [9.476, 0.954, 15.813], [7.636, 9.959, 11.834], [3.639, 6.596, 11.899], [0.459, 8.065, 16.694], [3.714, 9.957, 15.444], [1.281, 1.555, 14.573], [4.172, 4.42, 19.802], [2.291, 6.162, 19.178], [5.819, 4.562, 17.648], [2.126, 1.978, 17.939], [5.687, 0.897, 15.776]]}, "run_times": ["melt and quench of 2 cells with the learned potential PET-MAD, 64 runs (163 atoms): 2,840 to 6,545 s each on 4 vCPUs (AMD EPYC, Intel Xeon).", "r²SCAN relaxation, 112 runs (163 atoms): 130 to 1,193 s each on 16 vCPUs (AMD EPYC, Intel Xeon).", "HSE06 single point, 4 runs (163 atoms): 837 to 1,008 s each on 16 vCPUs (Intel Xeon)."]}